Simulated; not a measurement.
{"material": "Hf0.5Zr0.5O2 with Cr on 18.8% of the cation sites and compensating vacancies on 4.69% of the O sites, stress-free", "series": ["Hf0.5Zr0.5O2 with 6 X on cation sites and 3 anion vacancies, in a cell of 32 formula units, stress-free: the element X changes", "Hf0.5Zr0.5O2 with 2n Cr on cation sites and n anion vacancies, in a cell of 32 formula units, stress-free: the number n changes", "Fluorite oxides with 6 Cr on cation sites and 3 anion vacancies, in a cell of 32 formula units, stress-free: the host changes"], "method": "Plane-wave PAW DFT in our DFT code, with static nuclei, in a neutral periodic cell of 32 formula units, Hf13Zr13Cr6O61. Structures were searched with the learned potential PET-MAD, which also proposed the steps, and relaxed on r²SCAN+rVV10's forces at the k-point (¼, ¼, ¼). Values in r²SCAN, PBEsol and LDA are each relaxed again in that functional, on its own lattice, and HSE06's are single points on the r²SCAN+rVV10 structures. Energies, gaps and charges are taken on four k-points that include Γ, after a search for lower electronic states, which also tries spin in the main method, and in the others if the gap is narrow. A gap is between the last filled and the first empty level there, a defect's included. The smooth cutoff is centred at 570 eV, or 510 eV in HSE06. The cell's edges are free and its angles held, but for the monoclinic phase's own. The polar phase's long axis is a, its polar and spacer layers alternate along b, and its polar axis is c. Space groups are those of the pure oxides. Each phase was tested for a plateau by relaxing its atoms further, towards 0.001 eV/Å, and then its cell if they moved, and any fall of over 0.5 meV per formula unit was kept. The cations are in one fixed quasi-random arrangement. The moments of Cr start high and parallel, and there is no Hubbard U. The search for lower states seldom changes that order, though opposed moments can lie lower, and by unlike amounts in different structures. Coordinations are Hoppe's effective ones, with their weighted bond lengths. PET-MAD tried each compensating vacancy or guest anion on each site in turn, separately in each stress-free phase. With several such vacancies that reaches only a few of their arrangements, so a phase's lowest one may lie several to tens of meV per formula unit under the one that is given. The search for the tetragonal phase leans against forms in which Hf and Zr lose their eighth bond, and of two searches for a sevenfold phase, one that keeps it whole is preferred to one that half collapses. Two cells' levels are lined up by the mean electrostatic potential at their O atoms. There is no vibrational, surface or interface energy.", "known_errors": ["The checks against measurements give mean differences, for r²SCAN+rVV10 unless another method is named. Our marks were set beforehand. A value's is in brackets, and changes between compositions or stresses have to be within 50% of their size, with 80% going the right way.", "The polar phase's lattice constants, against measured ones of HfO2 with Ce, Y or Zr and of ZrO2: 0.6% off on 16 values (mark 1%). This met our marks.", "The HSE06 gap, against a film of Hf0.5Zr0.5O2: 6% too high on 1 value (mark 10%). This met our marks.", "The tetragonal phase's energy over the monoclinic's at 0 K, against the heats of that change in hot HfO2 and ZrO2: 28% too high on 2 values (mark 30%); the change is 98% off. This missed our marks.", "Whether the dopants with which one lab found a high remanent polarisation (Y, La, Sr, Ba, Nd, Sm and Er) favour polar over monoclinic HfO2, at 6.25%, more than those with a low one (Al, Ga, In, Mg, Co and Ni): 42 of 42 pairs go the right way. This met our marks. The order within either group wasn't tested.", "Which way HfO2's phases move with more Y, Sr, Ba, Mg or Ce, against experiment: 5 of 6 go the right way. This met our marks. The wrong one is Mg's.", "Other dopants weren't checked, nor the effects of vacancies or strain.", "VASP's r²SCAN+rVV10 differs by 6% on 23 energies (of 36 meV per formula unit on average).", "In undoped crystals, on 33 energies (of 47 meV per formula unit on average), the differences from the RPA are 6% for r²SCAN+rVV10, 33% for r²SCAN, 13% for PBEsol, 35% for LDA and 50% for HSE06.", "A doped cell's stress-free phases are searched twice, the second time harder. So a lower form may remain.", "Another quasi-random arrangement of the dopants changed 84 energies between phases by 24% on average, and 28 meV per formula unit at most."], "doubts": ["Some of these results are doubtful; see the notes after them."], "energy_over_the_polar_phase_meV_per_formula_unit": {"monoclinic (P2₁/c)": {"r²SCAN+rVV10": -22.9, "r²SCAN": -35.9, "PBEsol": -36.8, "LDA": -28.1, "HSE06": -48.3, "methods_agree_on_the_sign": "yes"}, "antipolar orthorhombic (Pbca)": {"r²SCAN+rVV10": 16.2, "r²SCAN": 21.5, "PBEsol": 22.5, "LDA": 20.2, "HSE06": 24.0, "methods_agree_on_the_sign": "yes"}, "tetragonal (P4₂/nmc)": {"r²SCAN+rVV10": 3.3, "r²SCAN": 3.1, "PBEsol": 1.5, "LDA": -2.8, "HSE06": -0.9, "methods_agree_on_the_sign": "no"}}, "lowest_of_these": {"r²SCAN+rVV10": "monoclinic", "r²SCAN": "monoclinic", "PBEsol": "monoclinic", "LDA": "monoclinic", "HSE06": "monoclinic"}, "r²SCAN+rVV10_over_the_polar_phase_in_two_other_quasi_random_arrangements_searched_once_meV_per_formula_unit": [{"monoclinic": -56.1, "antipolar": -21.2, "tetragonal": -31.9}, {"monoclinic": -38.3, "antipolar": 19.3, "tetragonal": -9.7}], "changes": {"from": "Hf0.5Zr0.5O2, stress-free", "the monoclinic (P2₁/c) phase's energy over the polar phase's, in meV per formula unit": {"r²SCAN+rVV10": 16.0, "r²SCAN": 19.8, "PBEsol": 19.6, "LDA": 16.1, "HSE06": 17.3, "methods_agree_on_the_sign": "yes"}, "the antipolar orthorhombic (Pbca) phase's energy over the polar phase's, in meV per formula unit": {"r²SCAN+rVV10": 33.0, "r²SCAN": 34.5, "PBEsol": 36.5, "LDA": 36.1, "HSE06": 34.5, "methods_agree_on_the_sign": "yes"}, "the tetragonal (P4₂/nmc) phase's energy over the polar phase's, in meV per formula unit": {"r²SCAN+rVV10": -50.6, "r²SCAN": -53.3, "PBEsol": -49.0, "LDA": -42.0, "HSE06": -55.1, "methods_agree_on_the_sign": "yes"}, "the polar phase's gap, in eV": {"r²SCAN+rVV10": -2.57, "r²SCAN": -2.59, "PBEsol": -3.15, "LDA": -3.37, "HSE06": -1.83, "methods_agree_on_the_sign": "yes"}, "the polar phase's last filled and first empty levels, in eV": {"HSE06": [0.97, -0.86]}}, "phases": {"polar orthorhombic (Pca2₁)": {"search": "PET-MAD relaxed 531 starts, of which 108 kept this phase, and r²SCAN+rVV10 refined 14.", "r²SCAN+rVV10": {"a_b_c_A": [5.187, 5.02, 5.042], "volume_per_cation_site_A3": 32.82, "by_element": {"Cr": {"coordination": 5.2, "bond_A": 1.983, "bader_charge_e": 1.87}, "Hf": {"coordination": 6.3, "bond_A": 2.113, "bader_charge_e": 2.71}, "Zr": {"coordination": 6.6, "bond_A": 2.133, "bader_charge_e": 2.68}, "O": {"coordination": 3.3, "bond_A": 2.099, "bader_charge_e": -1.33}}, "mean_anion_shifts_from_fluorite_A": {"tetragonal_along_a": 0.328, "polar_along_c": 0.194, "antipolar_along_c": 0.249}, "moment_muB": 18.0, "rms_shift_from_the_pure_phase_A": 0.25}, "r²SCAN": {"a_b_c_A": [5.21, 5.034, 5.061]}, "PBEsol": {"a_b_c_A": [5.176, 5.019, 5.039]}, "LDA": {"a_b_c_A": [5.12, 4.978, 4.994]}, "gap_eV": {"r²SCAN+rVV10": 2.01, "r²SCAN": 1.99, "PBEsol": 0.88, "LDA": 0.68, "HSE06": 3.89}, "lowest_sites_found": [{"what": "anion vacancy", "bonded_sites": ["Cr", "Hf", "Zr", "Zr"], "nearest_dopant_A": 2.1, "nearest_vacancy_A": 6.2}, {"what": "anion vacancy", "bonded_sites": ["Cr", "Cr", "Hf"], "nearest_dopant_A": 2.0, "nearest_vacancy_A": 3.1}, {"what": "anion vacancy", "bonded_sites": ["Cr", "Cr", "Hf", "Zr"], "nearest_dopant_A": 2.1, "nearest_vacancy_A": 3.1}]}, "monoclinic (P2₁/c)": {"search": "PET-MAD relaxed 227 starts, of which 212 kept this phase, and r²SCAN+rVV10 refined 11.", "r²SCAN+rVV10": {"a_b_c_A": [5.264, 5.096, 5.1], "angles_deg": [90.0, 90.0, 98.8], "volume_per_cation_site_A3": 33.8, "by_element": {"Cr": {"coordination": 5.3, "bond_A": 1.995, "bader_charge_e": 1.86}, "Hf": {"coordination": 6.5, "bond_A": 2.115, "bader_charge_e": 2.71}, "Zr": {"coordination": 6.5, "bond_A": 2.129, "bader_charge_e": 2.68}, "O": {"coordination": 3.3, "bond_A": 2.099, "bader_charge_e": -1.33}}, "moment_muB": 18.0}, "r²SCAN": {"a_b_c_A": [5.281, 5.114, 5.114], "angles_deg": [90.0, 90.0, 99.0]}, "PBEsol": {"a_b_c_A": [5.258, 5.091, 5.099], "angles_deg": [90.0, 90.0, 99.4]}, "LDA": {"a_b_c_A": [5.211, 5.044, 5.053], "angles_deg": [90.0, 90.0, 99.3]}, "gap_eV": {"r²SCAN+rVV10": 1.76, "r²SCAN": 1.78, "PBEsol": 0.74, "LDA": 0.57, "HSE06": 3.6}, "last_filled_and_first_empty_levels'_shifts_from_the_polar_phase_eV": {"HSE06": [-0.09, -0.38]}, "lowest_sites_found": [{"what": "anion vacancy", "bonded_sites": ["Cr", "Cr", "Hf"], "nearest_dopant_A": 2.0, "nearest_vacancy_A": 2.8}, {"what": "anion vacancy", "bonded_sites": ["Cr", "Cr", "Hf"], "nearest_dopant_A": 2.1, "nearest_vacancy_A": 2.8}, {"what": "anion vacancy", "bonded_sites": ["Cr", "Hf", "Zr"], "nearest_dopant_A": 2.1, "nearest_vacancy_A": 6.1}]}, "antipolar orthorhombic (Pbca)": {"search": "PET-MAD relaxed 307 starts, of which 236 kept this phase, and r²SCAN+rVV10 refined 18.", "r²SCAN+rVV10": {"a_b_c_A": [5.174, 4.985, 5.044], "volume_per_cation_site_A3": 32.52, "by_element": {"Cr": {"coordination": 5.3, "bond_A": 2.0, "bader_charge_e": 1.86}, "Hf": {"coordination": 6.5, "bond_A": 2.12, "bader_charge_e": 2.72}, "Zr": {"coordination": 6.6, "bond_A": 2.135, "bader_charge_e": 2.68}, "O": {"coordination": 3.3, "bond_A": 2.101, "bader_charge_e": -1.33}}, "moment_muB": 18.0}, "r²SCAN": {"a_b_c_A": [5.187, 4.999, 5.058]}, "PBEsol": {"a_b_c_A": [5.169, 4.974, 5.035]}, "LDA": {"a_b_c_A": [5.125, 4.932, 4.989]}, "gap_eV": {"r²SCAN+rVV10": 1.52, "r²SCAN": 1.54, "PBEsol": 0.49, "LDA": 0.29, "HSE06": 3.28}, "last_filled_and_first_empty_levels'_shifts_from_the_polar_phase_eV": {"HSE06": [-0.22, -0.83]}, "lowest_sites_found": [{"what": "anion vacancy", "bonded_sites": ["Cr", "Cr", "Hf"], "nearest_dopant_A": 2.0, "nearest_vacancy_A": 3.0}, {"what": "anion vacancy", "bonded_sites": ["Cr", "Cr", "Hf"], "nearest_dopant_A": 2.0, "nearest_vacancy_A": 3.0}, {"what": "anion vacancy", "bonded_sites": ["Cr", "Cr", "Hf", "Zr"], "nearest_dopant_A": 2.2, "nearest_vacancy_A": 3.1}]}, "tetragonal (P4₂/nmc)": {"search": "PET-MAD relaxed 267 starts, of which 231 kept this phase, and r²SCAN+rVV10 refined 12.", "r²SCAN+rVV10": {"a_b_c_A": [5.167, 5.041, 5.046], "volume_per_cation_site_A3": 32.85, "by_element": {"Cr": {"coordination": 5.4, "bond_A": 1.976, "bader_charge_e": 1.86}, "Hf": {"coordination": 6.5, "bond_A": 2.127, "bader_charge_e": 2.72}, "Zr": {"coordination": 6.3, "bond_A": 2.131, "bader_charge_e": 2.68}, "O": {"coordination": 3.3, "bond_A": 2.099, "bader_charge_e": -1.33}}, "moment_muB": 18.0, "rms_shift_from_the_pure_phase_A": 0.39, "share_of_Hf_and_Zr_with_eight_bonds_of_those_that_vacancies_allow": 0.37}, "r²SCAN": {"a_b_c_A": [5.192, 5.052, 5.059]}, "PBEsol": {"a_b_c_A": [5.152, 5.035, 5.037]}, "LDA": {"a_b_c_A": [5.093, 4.995, 4.995]}, "gap_eV": {"r²SCAN+rVV10": 1.46, "r²SCAN": 1.5, "PBEsol": 0.44, "LDA": 0.24, "HSE06": 3.32}, "last_filled_and_first_empty_levels'_shifts_from_the_polar_phase_eV": {"HSE06": [0.25, -0.32]}, "lowest_sites_found": [{"what": "anion vacancy", "bonded_sites": ["Cr", "Hf", "Zr", "Zr"], "nearest_dopant_A": 2.1, "nearest_vacancy_A": 5.7}, {"what": "anion vacancy", "bonded_sites": ["Cr", "Hf", "Zr", "Zr"], "nearest_dopant_A": 2.4, "nearest_vacancy_A": 5.7}, {"what": "anion vacancy", "bonded_sites": ["Cr", "Cr", "Hf", "Zr"], "nearest_dopant_A": 2.1, "nearest_vacancy_A": 5.7}]}, "non-polar orthorhombic (Pbcn)": {"search": "PET-MAD relaxed 531 starts, of which 64 kept this phase, and r²SCAN+rVV10 refined 4.", "not_found": "In r²SCAN+rVV10 it relaxed to a structure nearer to the polar phase. It ended 0.27 Å rms from the pure polar phase, with 3 atoms over 0.7 Å from its sites, and 26% of the way to the Pbcn phase. That end lies at +46.4 meV per formula unit from the polar phase."}}, "r²SCAN+rVV10_structure_of_the_polar_phase": {"cell_A": [[10.374, 0.0, 0.0], [0.0, 10.04, 0.0], [0.0, 0.0, 10.085]], "fractional_positions": {"Cr": "0.0133 0.9932 0.0161; 0.2367 0.4960 0.2695; 0.4568 0.2328 0.2932; 0.5128 0.4918 0.5073; 0.4733 0.7524 0.7497; 0.7852 0.4883 0.2677", "Hf": "0.0245 0.0039 0.5049; 0.9714 0.2480 0.7318; 0.0131 0.5181 0.4943; 0.9841 0.7406 0.2461; 0.2575 0.2444 0.5137; 0.2782 0.7264 0.4855; 0.4804 0.2466 0.7490; 0.5206 0.5261 0.9780; 0.4789 0.7326 0.2315; 0.7310 0.0115 0.7478; 0.7678 0.2386 0.9873; 0.7467 0.2466 0.4803; 0.7630 0.7449 0.0039", "Zr": "0.9825 0.2367 0.2332; 0.0188 0.5075 0.9998; 0.9897 0.7482 0.7580; 0.2338 0.0070 0.2449; 0.2545 0.9894 0.7573; 0.2761 0.2722 0.0308; 0.2379 0.5125 0.7369; 0.2586 0.7412 0.9929; 0.5091 0.0185 0.0014; 0.5107 0.9967 0.5002; 0.7313 0.0100 0.2368; 0.7336 0.5164 0.7369; 0.7682 0.7609 0.5134", "O": "0.1313 0.1391 0.1022; 0.1080 0.1477 0.3791; 0.1352 0.1437 0.6550; 0.0980 0.3959 0.1646; 0.1803 0.4079 0.4264; 0.0696 0.4063 0.6566; 0.1839 0.4033 0.9146; 0.1259 0.6564 0.1143; 0.1217 0.6373 0.3642; 0.1361 0.6490 0.6153; 0.1194 0.6376 0.8679; 0.0652 0.9137 0.1800; 0.1892 0.9046 0.4230; 0.0811 0.9067 0.6754; 0.1669 0.9164 0.9267; 0.3878 0.1126 0.1417; 0.3542 0.1061 0.3870; 0.3877 0.1002 0.6352; 0.3462 0.1283 0.8873; 0.3498 0.3589 0.1993; 0.4297 0.3282 0.4568; 0.3145 0.3374 0.6857; 0.4391 0.3533 0.9315; 0.3846 0.6116 0.1015; 0.3829 0.5925 0.3582; 0.3845 0.5921 0.6087; 0.3706 0.6201 0.8580; 0.3231 0.8447 0.1632; 0.4376 0.8314 0.4065; 0.3320 0.8366 0.6540; 0.4139 0.8701 0.8899; 0.6397 0.1423 0.1120; 0.6012 0.1339 0.3685; 0.6327 0.1437 0.6182; 0.6121 0.1443 0.8668; 0.6601 0.4095 0.3934; 0.5695 0.4084 0.6727; 0.6827 0.4113 0.9178; 0.6322 0.6124 0.1392; 0.6394 0.6252 0.5789; 0.6147 0.6584 0.8575; 0.5711 0.8938 0.1549; 0.6774 0.9010 0.4101; 0.5822 0.8902 0.6625; 0.6819 0.9118 0.9230; 0.8848 0.0974 0.1115; 0.8533 0.1236 0.3598; 0.8812 0.1109 0.6064; 0.8764 0.1064 0.8597; 0.8197 0.3380 0.1545; 0.9099 0.3764 0.3850; 0.8192 0.3502 0.6505; 0.9373 0.3399 0.9105; 0.8903 0.5928 0.1362; 0.8547 0.6259 0.3817; 0.8909 0.6138 0.6315; 0.8627 0.6088 0.8801; 0.8161 0.8346 0.1779; 0.9371 0.8509 0.4246; 0.8309 0.8523 0.6815; 0.9310 0.8378 0.9412"}}, "notes_on_the_results": {"doubts": ["The cell that is listed as tetragonal is so only on average. It has distorted with the cell's own period, and only 37% of the Hf and Zr that could have eight bonds keep them. An undistorted tetragonal phase would lie higher.", "In the tetragonal phase our DFT code warned of lower_energy_magnetic_state."]}, "run_times": ["one phase's search with PET-MAD, and its r²SCAN+rVV10 relaxations in our DFT code, 20 runs (93 atoms): 1,635 to 9,570 s each on 8 vCPUs (AMD EPYC).", "tighter r²SCAN+rVV10 relaxations of the phases in our DFT code, 13 runs (93 atoms): 155 to 798 s each on 8 vCPUs (AMD EPYC, Intel Xeon).", "r²SCAN+rVV10 single points in our DFT code, with a search for lower electronic states and Bader charges (93 atoms): 7,953 s on 8 vCPUs (Intel Xeon).", "the phases, bands and saddle relaxed again in r²SCAN, in our DFT code, with steps from PET-MAD (93 atoms): 24,777 s on 8 vCPUs (AMD EPYC 9755).", "tighter r²SCAN relaxations of the phases in our DFT code (93 atoms): 656 s on 8 vCPUs (AMD EPYC 9755).", "r²SCAN single points in our DFT code, with a search for lower electronic states (93 atoms): 2,012 s on 8 vCPUs (AMD EPYC 9755).", "the phases, bands and saddle relaxed again in PBEsol, in our DFT code, with steps from PET-MAD (93 atoms): 45,824 s on 8 vCPUs (Intel Xeon).", "tighter PBEsol relaxations of the phases in our DFT code (93 atoms): 613 s on 8 vCPUs (Intel Xeon).", "PBEsol single points in our DFT code, with a search for lower electronic states (93 atoms): 1,535 s on 8 vCPUs (Intel Xeon).", "the phases, bands and saddle relaxed again in LDA, in our DFT code, with steps from PET-MAD (93 atoms): 21,629 s on 8 vCPUs (Intel Xeon).", "tighter LDA relaxations of the phases in our DFT code (93 atoms): 491 s on 8 vCPUs (Intel Xeon).", "LDA single points in our DFT code, with a search for lower electronic states (93 atoms): 3,852 s on 8 vCPUs (Intel Xeon).", "HSE06 single points in our DFT code, with a search for lower electronic states (93 atoms): 156 s on one H100.", "r²SCAN+rVV10 single points in our DFT code, with a search for lower electronic states, 2 runs (93 atoms): 403 to 411 s each on 16 vCPUs (AMD EPYC)."]}